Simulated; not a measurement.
{"formula": "Ba2AlSbAs", "space_group": "P2_1/m", "property": "plasma frequency and Fermi velocity", "method": {"name": "r²SCAN+rVV10", "program": "The DFT code and BoltzTraP2 26.3.1", "known_error": "In our tests on 28 metals, its plasma frequencies missed the measured ones by 13% in the median and were mostly too high, most of all in the magnets Fe and FeSn, at 1.7 and 2.6 times the measured."}, "notes": ["BoltzTraP2 interpolated the bands from 448 irreducible k-points. The sums over the Fermi surface are at 300 K, without spin–orbit coupling. The plasma frequency is Drude's, unscreened. All electrons are taken to have one mean free path λ, which isn't calculated. Correlations that make electrons heavier are left out."], "values": {"plasma_frequency_eV": 2.29, "rms_fermi_velocity_1e5_m_per_s": 4.49, "resistivity_times_mean_free_path_1e-16_ohm_m2": 44.2, "lowest_plasma_frequency_eV": 0.96, "highest_plasma_frequency_eV": 3.67, "resistivity_times_mean_free_path_along_best_axis_1e-16_ohm_m2": 17.7, "resistivity_times_mean_free_path_along_worst_axis_1e-16_ohm_m2": 223}, "structure": {"cell": {"a": 7.723, "b": 4.564, "c": 10.414, "beta": 107.51}, "sites": [["Ba", "2e", 0.2067, 0.25, 0.3997], ["Ba", "2e", 0.2468, 0.25, 0.9775], ["Al", "2e", 0.5151, 0.25, 0.7372], ["Sb", "2e", 0.6823, 0.25, 0.298], ["As", "2e", 0.8335, 0.25, 0.8258]], "relaxed_in": "r²SCAN+rVV10", "starting_structure": "a calculated one from the Alexandria database"}, "ground_state": {"method": "r²SCAN+rVV10", "program": "dft", "energy_above_hull_meV_per_atom": 121, "magnetic_order": "none"}, "notes_on_the_results": {"notes": ["The plasma frequency is 3.67 eV along b, 1.18 at 13° from the normal to the bc plane and 0.96 at 13° from c, with a root mean square of 2.29. On their own k-mesh, these sums have 0.35 states per eV and atom at the Fermi level.", "The resistivity times λ is 17.7 × 10⁻¹⁶ Ω m² along b, 148 at 11° from the normal to the bc plane and 223 at 11° from c, with a harmonic mean of 44.2."]}, "run_times": {"this_property": ["r²SCAN+rVV10 single point with band energies, 5 runs (10 atoms, 140 k-points): from 8 s (bands at 180 k-points) to 33 s (bands at 320 k-points) on 16 vCPUs, summing to 1.8 min.", "BoltzTraP2, band interpolation and Boltzmann transport, 3 runs (10 atoms, 4 bands): from 2 s (74 irreducible k-points) to 3 s (448 irreducible k-points) on 4 vCPUs (Intel Xeon), summing to 7 s.", "Together these used 28 vCPU-minutes."]}}